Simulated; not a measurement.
{"subject": "A step of wet etching: the Si–C bond of SiF₃–CH₃, attacked in water by HF, with 6 further water molecules", "context": "The cluster is a free molecule that stands for one site of a low-k organosilicate, with no lattice to hold it. The etchant is met in dilute HF. Clusters and etchants are crossed systematically, so this needn't be a workable etch, and one step's rate isn't a film's etch rate.", "cluster_smiles": "F[Si:1](F)(F)[CH3:2]", "etchant_smiles": "[FH:3]", "numbered_atoms": "1 is the centre, 2 leaves it, and 3 or an atom like it attacks. Protons on N, O, S and halogens are free to move, so the names are of the starting forms.", "total_charge": 0, "method": {"search": "A learned potential (OrbMol-v2), with a correction for the solvent that we fitted to DFT, searched at random for the complexes, intermediates and saddles, with protons passing directly or by way of the other molecules. It kept only paths on which the named etchant breaks the named bond, though a water may bind the centre too, and which leave the cluster's other bonds whole. So an attack by another of the molecules, on another bond or on a capping group may be faster. Most of that search ran on a quicker network that we taught to copy the potential, which then refined the lowest. All structures are closed shells, so no path by way of radicals, or of the solid's own electrons and holes, was searched.", "structures_and_vibrations": "B3LYP-D4 in PySCF, in a C-PCM continuum of water with SMD's radii (but at least 2 Å for metals), then converged the lowest candidates, followed each saddle downhill to both its ends by relaxations in short steps, and gave the vibrations, by differences of its forces. Its basis is def2-SVP on H to F, and def2-TZVP on heavier atoms without the main groups' f functions, with diffuse functions on N, chalcogens and halogens. Every structure, vibration and energy here is from DFT or beyond. ", "energies": "Final energies are single points by PySCF, in the def2-TZVPD basis with density fitting, in SMD's continuum of water at 25 °C, with SMD18's radii for Br and I and at least 2 Å for each metal. Elements past Kr have def2's scalar-relativistic core potentials, and there is no other relativity, no spin–orbit coupling and no counterpoise correction. The second continuum is C-PCM, with 1.2 times the van der Waals radii (1.32 Å for H, and at least 2.4 Å for metals) and no surface tensions. The values in a vacuum are on the same structures. There most ions with two or more negative charges don't bind their last electrons, which only the basis holds in. CCSD(T) is a composite estimate of its basis limit in a vacuum, with ωB97M-V's solvation energy added: Hartree–Fock in quadruple zeta, MP2's correlation extrapolated from triple and quadruple zeta (both by PySCF), and Psi4's DLPNO-CCSD(T) less its local MP2 in triple zeta, with its normal cut-offs, but for a tight one on pairs and looser ones on triples. The bases are jun-cc-pV(n+d)Z for H, B to F and Al to Cl, cc-pwCVnZ for the d block, and aug-cc-pwCVnZ less its highest diffuse shell for the heavier p block, with core potentials from Cu on. The d block's outer cores and the heavier p block's d shells are correlated, and other cores are frozen. On 14 small reactions of ours, the local approximation was 0.014 eV (0.6% of their mean size) from canonical CCSD(T) on average, and at most 0.04 eV (3%), and bound every complex a little too weakly.", "charges_and_bond_orders": "Charges, Wiberg's bond orders (both in intrinsic atomic orbitals) and frontier levels are ωB97M-V's in SMD. Atoms are numbered by their lines in that point's own structure, and angles are in degrees.", "free_energies": "A free energy adds to each method's energy the zero-point and thermal terms of a rigid rotor and harmonic oscillator, with Grimme's free-rotor entropy for soft modes, at 1 mol/L. Each state is the lowest arrangement that was found for it, with no symmetry number or entropy of conformers, so values are for one bond. Changes of conformer and of hydrogen bonds, the moves of protons away from an intermediate's centre or within the reactants' and products' complexes, and a metal's uptake of water are all taken to be fast.", "barriers_and_rates": "The barrier is the largest rise in free energy along the path, from the separate reactants, their complex, or any intermediate that is reached before that rise's top. B3LYP-D4, with estimated thermal terms, judges which minima off the path are so reached. But where such a minimum seemed deep enough to raise the barrier, and its way in lay within about 30 kJ/mol of that top, ωB97M-V at 25 °C settles it for all methods. Every method's barrier is along the path that is lowest by ωB97M-V, which needn't be its own lowest. Rates are Eyring's, with no tunnelling or recrossing. The continuum is that of pure water at 25 °C at every temperature, which is a rough stand-in for a hot or concentrated bath, and its own entropy is counted in the energy. Bringing molecules together costs a gas's entropy here, so a barrier from the separate reactants probably grows too fast with temperature, by roughly 15 kJ/mol in 100 K, and these rates give no reliable activation energy."}, "known_errors": "These calculations missed their check against measurements, in every method. On 31 measured rates of molecules in water, ωB97M-V's barriers are 13 kJ/mol (17%) off on average, which is over a hundredfold in rate. It orders 49 of 53 clearly different pairs of molecules' rates rightly, but its differences are about as far off as the measured ones are large. Against 19 etch rates of Si, Ge and their compounds, each taken as one site's barrier, it's 27 kJ/mol (30%) off, and orders only 16 of 21 clear pairs rightly, so it doesn't predict selectivities. Its 22 activation energies are 30 kJ/mol (51%) too low on average. No molecule tested an oxidation, fluoride's attack on Si, or any bond of Si or Ge but Si–O, and nothing tested HfO₂, ZrO₂, a low-k film or any III–V compound but AlN. In our own tests, three new searches in place of the one, with an earlier and less thorough way of following them up, moved 102 barriers by 4 kJ/mol (6%) on average, 13 of them by over 10, and by at most 26. Converging and vibrating the structures again in a triple-zeta basis on every atom moved 21 smaller cases' barriers by 1.2 kJ/mol (1.4%) on average, and by at most 4. The forces leave out the grid's response. Adding it, on a finer grid, moved 34 structures' free energies by 0.3 kJ/mol on average (0.4% of a typical barrier), and by at most 3.", "separate_reactants": {"about": "The zero of every level is the cluster alone at 1 mol/L, and the etchant together with its waters at 1 mol/L, each in the continuum.", "cluster": {"centre": "Si2", "centre's_charge": 2.04, "centre's_neighbours": [{"atoms": "Si2–C1", "group": "CH₃, which leaves", "length_ang": 1.815, "bond_order": 0.85, "charge": -0.97}, {"atoms": "Si2–F3", "group": "F", "length_ang": 1.599, "bond_order": 0.65, "charge": -0.57, "hydrogen_bonds_accepted": 0, "angle_from_the_leaving_atom": 113}, {"atoms": "Si2–F4", "group": "F", "length_ang": 1.599, "bond_order": 0.65, "charge": -0.57, "hydrogen_bonds_accepted": 0, "angle_from_the_leaving_atom": 113}, {"atoms": "Si2–F5", "group": "F", "length_ang": 1.599, "bond_order": 0.65, "charge": -0.57, "hydrogen_bonds_accepted": 0, "angle_from_the_leaving_atom": 113}], "highest_filled_eV": -12.514, "lowest_empty_eV": 0.85}, "etchant_with_its_waters": {"molecules": "HF + 6 H₂O", "highest_filled_eV": -11.589}}, "mechanism": "associative: the centre takes a new group, and the bond breaks afterwards", "lowest_path_found": [{"point": "the reactants' complex", "molecules": "SiCH₃F₃ + HF + 6 H₂O", "free_energy_at_25_C_kJ_per_mol": {"ωB97M-V": 30.3, "PBE0-D3(BJ)": 32.8, "r²SCAN-D4": 27.1, "LC-ωPBE-D3(BJ)": 33.4, "ωB97M-V in C-PCM": 39.0}, "energy_without_thermal_terms_by_ωB97M-V_kJ_per_mol": -21.1, "centre": "Si2", "centre's_charge": 2.02, "centre's_neighbours": [{"atoms": "Si2–C5", "group": "CH₃, which leaves", "length_ang": 1.817, "bond_order": 0.85, "charge": -0.96}, {"atoms": "Si2–F1", "group": "F", "length_ang": 1.605, "bond_order": 0.64, "charge": -0.58, "hydrogen_bonds_accepted": 0, "angle_from_the_leaving_atom": 111}, {"atoms": "Si2–F3", "group": "F", "length_ang": 1.596, "bond_order": 0.65, "charge": -0.57, "hydrogen_bonds_accepted": 0, "angle_from_the_leaving_atom": 115}, {"atoms": "Si2–F4", "group": "F", "length_ang": 1.598, "bond_order": 0.65, "charge": -0.57, "hydrogen_bonds_accepted": 0, "angle_from_the_leaving_atom": 115}]}, {"point": "saddle 1", "what": "Between the two ends of its descents, Si2–F6 forms and H16 moves from F6 to O10.", "unstable_mode_per_cm": "59i", "that_mode_mostly_changes": ["Si2–F6"], "free_energy_at_25_C_kJ_per_mol": {"ωB97M-V": 43.3, "PBE0-D3(BJ)": 46.9, "r²SCAN-D4": 38.2, "LC-ωPBE-D3(BJ)": 47.7, "ωB97M-V in C-PCM": 54.2}, "energy_without_thermal_terms_by_ωB97M-V_kJ_per_mol": -17.1, "centre": "Si2", "centre's_charge": 1.99, "centre's_neighbours": [{"atoms": "Si2–C5", "group": "CH₃, which leaves", "length_ang": 1.824, "bond_order": 0.84, "charge": -0.95}, {"atoms": "Si2–F1", "group": "F", "length_ang": 1.622, "bond_order": 0.61, "charge": -0.6, "hydrogen_bonds_accepted": 0, "angle_from_the_leaving_atom": 106}, {"atoms": "Si2–F3", "group": "F", "length_ang": 1.6, "bond_order": 0.65, "charge": -0.57, "hydrogen_bonds_accepted": 0, "angle_from_the_leaving_atom": 119}, {"atoms": "Si2–F4", "group": "F", "length_ang": 1.601, "bond_order": 0.65, "charge": -0.57, "hydrogen_bonds_accepted": 0, "angle_from_the_leaving_atom": 118}, {"atoms": "Si2–F6", "group": "F", "length_ang": 2.584, "bond_order": 0.1, "charge": -0.64, "hydrogen_bonds_accepted": 2, "angle_from_the_leaving_atom": 83}], "other_changing_bonds": [{"atoms": "F6–H16", "length_ang": 1.29, "bond_order": 0.29}, {"atoms": "O10–H16", "length_ang": 1.092, "bond_order": 0.55}]}, {"point": "intermediate 1", "what": "an adduct", "molecules": "SiCH₃F₄⁻ + H₃O⁺ + 5 H₂O", "free_energy_at_25_C_kJ_per_mol": {"ωB97M-V": 11.7, "PBE0-D3(BJ)": 17.4, "r²SCAN-D4": 9.1, "LC-ωPBE-D3(BJ)": 16.8, "ωB97M-V in C-PCM": 24.3}, "energy_without_thermal_terms_by_ωB97M-V_kJ_per_mol": -52.1, "centre": "Si2", "centre's_charge": 1.94, "centre's_neighbours": [{"atoms": "Si2–C5", "group": "CH₃, which leaves", "length_ang": 1.857, "bond_order": 0.8, "charge": -0.94}, {"atoms": "Si2–F1", "group": "F", "length_ang": 1.642, "bond_order": 0.6, "charge": -0.6, "hydrogen_bonds_accepted": 0, "angle_from_the_leaving_atom": 122}, {"atoms": "Si2–F3", "group": "F", "length_ang": 1.739, "bond_order": 0.47, "charge": -0.62, "hydrogen_bonds_accepted": 1, "angle_from_the_leaving_atom": 92}, {"atoms": "Si2–F4", "group": "F", "length_ang": 1.653, "bond_order": 0.58, "charge": -0.59, "hydrogen_bonds_accepted": 1, "angle_from_the_leaving_atom": 122}, {"atoms": "Si2–F6", "group": "F", "length_ang": 1.735, "bond_order": 0.48, "charge": -0.62, "hydrogen_bonds_accepted": 1, "angle_from_the_leaving_atom": 95}]}, {"point": "saddle 2", "what": "Between the two ends of its descents, Si2–O10 forms.", "unstable_mode_per_cm": "74i", "that_mode_mostly_changes": ["Si2–O10"], "free_energy_at_25_C_kJ_per_mol": {"ωB97M-V": 52.9, "PBE0-D3(BJ)": 68.1, "r²SCAN-D4": 55.8, "LC-ωPBE-D3(BJ)": 61.2, "ωB97M-V in C-PCM": 69.8}, "energy_without_thermal_terms_by_ωB97M-V_kJ_per_mol": -6.8, "centre": "Si2", "centre's_charge": 1.91, "centre's_neighbours": [{"atoms": "Si2–C5", "group": "CH₃, which leaves", "length_ang": 1.886, "bond_order": 0.76, "charge": -0.92}, {"atoms": "Si2–F1", "group": "F", "length_ang": 1.67, "bond_order": 0.57, "charge": -0.62, "hydrogen_bonds_accepted": 0, "angle_from_the_leaving_atom": 161}, {"atoms": "Si2–F3", "group": "F", "length_ang": 1.657, "bond_order": 0.56, "charge": -0.62, "hydrogen_bonds_accepted": 0, "angle_from_the_leaving_atom": 102}, {"atoms": "Si2–F4", "group": "F", "length_ang": 1.756, "bond_order": 0.45, "charge": -0.6, "hydrogen_bonds_accepted": 1, "angle_from_the_leaving_atom": 91}, {"atoms": "Si2–F6", "group": "F", "length_ang": 1.725, "bond_order": 0.49, "charge": -0.62, "hydrogen_bonds_accepted": 1, "angle_from_the_leaving_atom": 93}, {"atoms": "Si2–O10", "group": "OH₂", "length_ang": 2.481, "bond_order": 0.15, "charge": -0.72, "hydrogen_bonds_accepted": 1, "angle_from_the_leaving_atom": 84}]}, {"point": "intermediate 2", "what": "an adduct", "molecules": "SiCH₅OF₄⁻ + H₃O⁺ + 4 H₂O", "free_energy_at_25_C_kJ_per_mol": {"ωB97M-V": 38.9, "PBE0-D3(BJ)": 53.8, "r²SCAN-D4": 38.3, "LC-ωPBE-D3(BJ)": 47.8, "ωB97M-V in C-PCM": 56.8}, "energy_without_thermal_terms_by_ωB97M-V_kJ_per_mol": -32.9, "centre": "Si2", "centre's_charge": 1.89, "centre's_neighbours": [{"atoms": "Si2–C5", "group": "CH₃, which leaves", "length_ang": 1.887, "bond_order": 0.74, "charge": -0.93}, {"atoms": "Si2–F1", "group": "F", "length_ang": 1.7, "bond_order": 0.51, "charge": -0.65, "hydrogen_bonds_accepted": 0, "angle_from_the_leaving_atom": 98}, {"atoms": "Si2–F3", "group": "F", "length_ang": 1.726, "bond_order": 0.48, "charge": -0.61, "hydrogen_bonds_accepted": 1, "angle_from_the_leaving_atom": 96}, {"atoms": "Si2–F4", "group": "F", "length_ang": 1.694, "bond_order": 0.52, "charge": -0.65, "hydrogen_bonds_accepted": 0, "angle_from_the_leaving_atom": 98}, {"atoms": "Si2–F6", "group": "F", "length_ang": 1.751, "bond_order": 0.45, "charge": -0.59, "hydrogen_bonds_accepted": 2, "angle_from_the_leaving_atom": 97}, {"atoms": "Si2–O10", "group": "OH₂", "length_ang": 2.068, "bond_order": 0.32, "charge": -0.69, "hydrogen_bonds_accepted": 0, "angle_from_the_leaving_atom": 178}]}, {"point": "saddle 3", "what": "Between the two ends of its descents, Si2–C5 breaks and H21 moves from O7 to C5.", "unstable_mode_per_cm": "1364i", "that_mode_mostly_changes": ["O7–H21", "C5–H21"], "free_energy_at_25_C_kJ_per_mol": {"ωB97M-V": 140.1, "PBE0-D3(BJ)": 151.5, "r²SCAN-D4": 128.7, "LC-ωPBE-D3(BJ)": 150.1, "ωB97M-V in C-PCM": 156.0}, "energy_without_thermal_terms_by_ωB97M-V_kJ_per_mol": 74.9, "centre": "Si2", "centre's_charge": 1.96, "centre's_neighbours": [{"atoms": "Si2–C5", "group": "CH₃, which leaves", "length_ang": 2.203, "bond_order": 0.38, "charge": -0.94}, {"atoms": "Si2–F1", "group": "F", "length_ang": 1.684, "bond_order": 0.53, "charge": -0.64, "hydrogen_bonds_accepted": 0, "angle_from_the_leaving_atom": 177}, {"atoms": "Si2–F3", "group": "F", "length_ang": 1.685, "bond_order": 0.52, "charge": -0.64, "hydrogen_bonds_accepted": 0, "angle_from_the_leaving_atom": 86}, {"atoms": "Si2–F4", "group": "F", "length_ang": 1.69, "bond_order": 0.51, "charge": -0.63, "hydrogen_bonds_accepted": 0, "angle_from_the_leaving_atom": 93}, {"atoms": "Si2–F6", "group": "F", "length_ang": 1.681, "bond_order": 0.53, "charge": -0.64, "hydrogen_bonds_accepted": 0, "angle_from_the_leaving_atom": 86}, {"atoms": "Si2–O10", "group": "OH₂", "length_ang": 1.847, "bond_order": 0.43, "charge": -0.71, "hydrogen_bonds_accepted": 0, "angle_from_the_leaving_atom": 93}], "other_changing_bonds": [{"atoms": "C5–H21", "length_ang": 1.369, "bond_order": 0.4}, {"atoms": "O7–H21", "length_ang": 1.259, "bond_order": 0.39}]}, {"point": "the products' complex", "molecules": "SiHOF₄⁻ + CH₄ + H₃O⁺ + 4 H₂O", "free_energy_at_25_C_kJ_per_mol": {"ωB97M-V": -81.4, "PBE0-D3(BJ)": -68.9, "r²SCAN-D4": -87.7, "LC-ωPBE-D3(BJ)": -72.2, "ωB97M-V in C-PCM": -65.5}, "energy_without_thermal_terms_by_ωB97M-V_kJ_per_mol": -146.1, "centre": "Si2", "centre's_charge": 2.05, "centre's_neighbours": [{"atoms": "Si2–C5", "group": "CH₄, which leaves", "length_ang": 4.986, "bond_order": 0, "charge": -0.67}, {"atoms": "Si2–F1", "group": "F", "length_ang": 1.626, "bond_order": 0.61, "charge": -0.6, "hydrogen_bonds_accepted": 0}, {"atoms": "Si2–F3", "group": "F", "length_ang": 1.69, "bond_order": 0.51, "charge": -0.62, "hydrogen_bonds_accepted": 1}, {"atoms": "Si2–F4", "group": "F", "length_ang": 1.635, "bond_order": 0.59, "charge": -0.59, "hydrogen_bonds_accepted": 0}, {"atoms": "Si2–F6", "group": "F", "length_ang": 1.715, "bond_order": 0.5, "charge": -0.62, "hydrogen_bonds_accepted": 1}, {"atoms": "Si2–O7", "group": "OH", "length_ang": 1.666, "bond_order": 0.7, "charge": -0.88, "hydrogen_bonds_accepted": 1}]}], "barrier": {"at_25_C_kJ_per_mol": {"ωB97M-V": 140.1, "PBE0-D3(BJ)": 151.5, "r²SCAN-D4": 128.7, "LC-ωPBE-D3(BJ)": 150.1, "ωB97M-V in C-PCM": 156.0}, "range_over_the_methods_kJ_per_mol": 27.3, "that_range_as_percent_of_ωB97M-V's_barrier": 19, "by_ωB97M-V_it_runs": "from the separate reactants to saddle 3", "its_parts_by_ωB97M-V_kJ_per_mol": {"energy_in_a_vacuum": 177.2, "the_continuum": -102.4, "zero_point_energy": 6.7, "thermal_enthalpy": -2.8, "minus_T_times_entropy": 61.4}, "the_same_rise_by_the_structures'_B3LYP-D4_kJ_per_mol": 164.8}, "rates": [{"celsius": 25, "barrier_by_ωB97M-V_kJ_per_mol": 140.1, "log10_of_the_rate_per_second_with_1_mol_per_L_of_etchant": {"ωB97M-V": -11.7, "PBE0-D3(BJ)": -13.7, "r²SCAN-D4": -9.8, "LC-ωPBE-D3(BJ)": -13.5, "ωB97M-V in C-PCM": -14.5}, "log10_of_the_dilute_rate_constant_from_the_separate_reactants_by_ωB97M-V_L_per_mol_s": -11.7}, {"celsius": 80, "barrier_by_ωB97M-V_kJ_per_mol": 151.2, "log10_of_the_rate_per_second_with_1_mol_per_L_of_etchant": {"ωB97M-V": -9.5, "PBE0-D3(BJ)": -11.2, "r²SCAN-D4": -7.8, "LC-ωPBE-D3(BJ)": -11.0, "ωB97M-V in C-PCM": -11.8}}], "another_path": {"mechanism": "associative: the centre takes a new group, and the bond breaks afterwards", "points": ["the reactants' complex", "saddle 1", "intermediate 1", {"point": "saddle 4", "what": "Between the two ends of its descents, Si2–O7 forms, Si2–C5 breaks, H17 moves from O7 to C5 and H18 moves from O10 to O7.", "unstable_mode_per_cm": "1002i", "that_mode_mostly_changes": ["O7–H17", "C5–H17"], "free_energy_at_25_C_kJ_per_mol": {"ωB97M-V": 144.9, "PBE0-D3(BJ)": 147.0, "r²SCAN-D4": 131.2, "LC-ωPBE-D3(BJ)": 148.7, "ωB97M-V in C-PCM": 153.3}, "energy_without_thermal_terms_by_ωB97M-V_kJ_per_mol": 88.6, "centre": "Si2", "centre's_charge": 2.05, "centre's_neighbours": [{"atoms": "Si2–C5", "group": "CH₄, which leaves", "length_ang": 2.045, "bond_order": 0.42, "charge": -0.85}, {"atoms": "Si2–F1", "group": "F", "length_ang": 1.66, "bond_order": 0.55, "charge": -0.62, "hydrogen_bonds_accepted": 0, "angle_from_the_leaving_atom": 86}, {"atoms": "Si2–F3", "group": "F", "length_ang": 1.626, "bond_order": 0.62, "charge": -0.58, "hydrogen_bonds_accepted": 0, "angle_from_the_leaving_atom": 134}, {"atoms": "Si2–F4", "group": "F", "length_ang": 1.623, "bond_order": 0.62, "charge": -0.59, "hydrogen_bonds_accepted": 0, "angle_from_the_leaving_atom": 114}, {"atoms": "Si2–F6", "group": "F", "length_ang": 1.66, "bond_order": 0.55, "charge": -0.62, "hydrogen_bonds_accepted": 0, "angle_from_the_leaving_atom": 86}, {"atoms": "Si2–O7", "group": "OH₂", "length_ang": 3.015, "bond_order": 0, "charge": -0.73, "hydrogen_bonds_accepted": 1, "angle_from_the_leaving_atom": 59}], "other_changing_bonds": [{"atoms": "C5–H17", "length_ang": 1.289, "bond_order": 0.51}, {"atoms": "O7–H17", "length_ang": 1.383, "bond_order": 0.27}]}, "the products' complex"], "barrier_at_25_C_kJ_per_mol": {"ωB97M-V": 144.9, "PBE0-D3(BJ)": 147.0, "r²SCAN-D4": 131.2, "LC-ωPBE-D3(BJ)": 148.7, "ωB97M-V in C-PCM": 153.3}}, "other_minima": [{"point": "intermediate 3", "what": "an adduct", "molecules": "SiCH₄OF₃⁻ + HF + H₃O⁺ + 4 H₂O", "free_energy_at_25_C_kJ_per_mol": {"ωB97M-V": 38.7, "PBE0-D3(BJ)": 39.6, "r²SCAN-D4": 32.9, "LC-ωPBE-D3(BJ)": 38.9, "ωB97M-V in C-PCM": 50.6}, "energy_without_thermal_terms_by_ωB97M-V_kJ_per_mol": -25.1, "centre": "Si2", "centre's_charge": 1.91, "centre's_neighbours": [{"atoms": "Si2–C5", "group": "CH₃, which leaves", "length_ang": 1.862, "bond_order": 0.78, "charge": -0.94}, {"atoms": "Si2–F1", "group": "F", "length_ang": 1.718, "bond_order": 0.5, "charge": -0.66, "hydrogen_bonds_accepted": 0, "angle_from_the_leaving_atom": 94}, {"atoms": "Si2–F3", "group": "F", "length_ang": 1.789, "bond_order": 0.41, "charge": -0.6, "hydrogen_bonds_accepted": 2, "angle_from_the_leaving_atom": 93}, {"atoms": "Si2–F4", "group": "F", "length_ang": 1.648, "bond_order": 0.59, "charge": -0.6, "hydrogen_bonds_accepted": 0, "angle_from_the_leaving_atom": 119}, {"atoms": "Si2–O10", "group": "OH", "length_ang": 1.686, "bond_order": 0.69, "charge": -0.87, "hydrogen_bonds_accepted": 1, "angle_from_the_leaving_atom": 124}]}], "net_reaction": {"about": "That bond's reaction with the neutral reagent, between separate molecules in the continuum with no explicit water, each at 1 mol/L but for water, which is pure. Against eight measured equilibria, ωB97M-V's net reactions are 28 kJ/mol (109%) too favourable for the four in which HF replaces a borate's OH, and 6 (47%) off on average for the rest. Against the NBS tables (Wagman et al., J. Phys. Chem. Ref. Data 11, Suppl. 2, 1982), ωB97M-V in SMD hydrates a lone HF 14 kJ/mol (43%) too weakly, and a water 4 kJ/mol (16%) too strongly, which by itself makes the side with HF too high.", "smiles": "C[Si](F)(F)F + F >> C + F[Si](F)(F)F", "free_energy_at_25_C_kJ_per_mol": {"ωB97M-V": -93.1, "PBE0-D3(BJ)": -87.0, "r²SCAN-D4": -101.4, "LC-ωPBE-D3(BJ)": -85.7, "CCSD(T)": -99.3, "ωB97M-V in C-PCM": -100.1}, "energy_without_thermal_terms_by_ωB97M-V_kJ_per_mol": -92.0}, "other_saddles_or_held_points": {"about": "These are the structures' own B3LYP-D4 energies, with no thermal terms, above the reactants' complex. None is on the paths above.", "list": [{"between": ["the reactants' complex", "an adduct"], "is_a_saddle": true, "energy_kJ_per_mol": 19.4, "changing_bonds_ang": ["Si–O 2.74"]}, {"between": ["intermediate 2", "an adduct"], "is_a_saddle": true, "energy_kJ_per_mol": 22.5, "changing_bonds_ang": ["Si–F 2.35", "F–H 1.08", "O–H 1.29"]}, {"between": ["the reactants' complex", "intermediate 3"], "is_a_saddle": false, "energy_kJ_per_mol": 66.3, "changing_bonds_ang": ["Si–O 3.37"]}, {"between": ["the products' complex", "intermediate 3"], "is_a_saddle": true, "energy_kJ_per_mol": 137.6, "changing_bonds_ang": ["Si–C 2.06", "Si–F 3.00", "C–H 1.30", "F–H 1.27"]}]}, "starts_in_the_search": 7443, "series": ["Si–CH₃, with OH or F on the centre, in which what changes is the number of F groups on the centre", "SiF₃ bound to an organic group, in which what changes is the group that leaves", "SiF₃ bound to a bridging C, in which what changes is the group that leaves", "SiF₃–CH₃ with each etchant"], "structures_ang": {"the separate cluster": ["C -0.373 -0.771 -0.523", "Si 0.302 0.623 0.422", "F 0.434 0.323 1.987", "F 1.766 1.061 -0.048", "F -0.587 1.948 0.321", "H 0.281 -1.651 -0.417", "H -0.444 -0.506 -1.590", "H -1.378 -1.027 -0.152"], "the reactants' complex": ["F 0.743 -1.262 -3.899", "Si 0.668 -0.121 -2.772", "F -0.136 -0.815 -1.580", "F -0.304 0.978 -3.407", "C 2.325 0.482 -2.334", "F 0.007 2.050 -0.617", "O -0.305 -2.642 1.027", "O -2.294 -0.745 1.299", "O -0.834 0.690 3.109", "O 1.072 1.234 1.315", "O -2.489 1.089 -0.684", "O 2.021 -1.225 0.964", "H 2.935 -0.354 -1.959", "H 2.814 0.899 -3.229", "H 2.263 1.259 -1.561", "H 0.512 1.656 0.295", "H 1.201 -1.784 0.962", "H -2.424 -0.099 0.553", "H -3.177 -1.081 1.516", "H -1.042 -1.990 1.113", "H -1.455 0.179 2.531", "H -1.337 1.463 3.407", "H 0.373 1.086 2.017", "H -0.367 -3.198 1.818", "H -3.089 1.810 -0.445", "H -1.588 1.492 -0.682", "H 1.463 0.328 1.138", "H 2.443 -1.380 0.105"], "saddle 1": ["F 0.918 -1.033 -3.891", "Si 0.681 0.047 -2.705", "F -0.171 -0.834 -1.675", "F -0.281 1.089 -3.447", "C 2.346 0.603 -2.207", "F -0.060 1.708 -0.869", "O -0.381 -2.644 1.032", "O -2.304 -0.714 1.451", "O -0.724 0.836 3.025", "O 1.065 1.151 1.155", "O -2.554 0.951 -0.649", "O 1.953 -1.277 0.942", "H 2.928 -0.276 -1.884", "H 2.848 1.033 -3.089", "H 2.330 1.345 -1.401", "H 0.544 1.412 0.231", "H 1.124 -1.826 0.955", "H -2.466 -0.119 0.667", "H -3.177 -1.022 1.738", "H -1.101 -1.984 1.183", "H -1.394 0.284 2.544", "H -1.188 1.652 3.269", "H 0.378 1.084 1.898", "H -0.427 -3.246 1.790", "H -3.086 1.734 -0.439", "H -1.622 1.285 -0.750", "H 1.448 0.213 1.042", "H 2.371 -1.455 0.085"], "intermediate 1": ["F -0.130 0.203 1.152", "Si 1.345 -0.455 1.444", "F 0.547 -1.959 1.793", "F 2.059 -1.208 0.157", "C 2.146 -0.400 3.118", "F 2.058 1.027 0.890", "O -2.967 0.708 -0.850", "O -1.597 -1.267 -1.714", "O 0.769 -0.505 -2.312", "O -1.433 2.915 -0.742", "O -1.296 -3.018 0.148", "O 1.093 2.063 -1.402", "H 2.768 0.492 3.272", "H 2.770 -1.297 3.257", "H 1.368 -0.431 3.899", "H 1.529 1.796 -0.561", "H -2.411 1.534 -0.799", "H -2.137 -0.467 -1.347", "H -0.648 -0.937 -1.958", "H -1.500 -1.958 -0.964", "H 0.871 0.456 -2.101", "H 1.344 -0.945 -1.660", "H -1.715 3.597 -1.371", "H -3.273 0.546 0.056", "H -2.110 -3.171 0.653", "H -0.647 -2.662 0.797", "H 1.709 2.669 -1.842", "H -0.513 2.675 -1.014"], "saddle 2": ["F -0.516 2.682 0.533", "Si 0.196 1.360 1.263", "F 1.099 2.204 2.367", "F 1.395 1.468 -0.015", "C 0.696 -0.423 1.620", "F -1.213 1.253 2.252", "O -2.313 2.217 -2.140", "O 3.618 -2.060 0.018", "O 0.033 -1.369 -2.105", "O -1.241 0.320 -0.472", "O -3.042 -0.600 1.430", "O 2.284 -0.438 -1.481", "H 0.249 -0.779 2.561", "H 1.792 -0.476 1.724", "H 0.406 -1.118 0.820", "H 3.136 -2.176 0.853", "H -3.947 -0.257 1.375", "H 1.387 -0.896 -1.770", "H -1.980 -0.084 0.039", "H -0.520 -0.802 -1.495", "H -3.069 1.893 -2.655", "H -0.103 -2.283 -1.809", "H -1.657 1.021 -1.030", "H 3.697 -2.953 -0.354", "H -2.652 2.998 -1.675", "H -2.545 0.074 1.936", "H 2.806 -1.097 -0.899", "H 2.003 0.324 -0.891"], "intermediate 2": ["F 1.178 0.708 2.456", "Si 0.003 -0.373 1.873", "F -0.910 -1.506 0.943", "F 0.705 -1.642 2.750", "C -1.385 0.048 3.080", "F -0.400 0.819 0.655", "O -0.405 -0.550 -2.743", "O 0.937 2.812 -0.614", "O 1.742 0.542 -1.792", "O 1.479 -0.890 0.520", "O -0.540 -2.718 -1.407", "O -2.147 0.744 -1.390", "H -1.923 -0.860 3.397", "H -0.995 0.533 3.990", "H -2.127 0.730 2.634", "H 1.599 3.272 -0.075", "H -0.430 -1.467 -2.264", "H -1.143 0.005 -2.287", "H 2.351 -0.889 0.946", "H 1.573 1.472 -1.479", "H 0.469 -0.113 -2.462", "H 2.582 0.547 -2.276", "H 1.582 -0.347 -0.304", "H 0.458 2.227 0.010", "H 0.280 -3.235 -1.417", "H -0.607 -2.345 -0.496", "H -2.311 1.655 -1.682", "H -1.616 0.822 -0.566"], "saddle 3": ["F -0.192 0.338 3.296", "Si -0.711 -0.585 1.985", "F 0.117 -1.940 2.547", "F -1.440 0.778 1.301", "C -1.388 -1.891 0.346", "F -2.139 -1.013 2.761", "O -0.961 -0.002 -1.332", "O -1.254 2.628 -0.654", "O 1.383 2.065 -0.233", "O 0.859 -0.161 1.108", "O 1.610 0.123 -2.160", "O 2.206 -1.851 -0.358", "H -1.512 -2.561 1.203", "H -0.719 -2.445 -0.334", "H -2.398 -1.834 -0.095", "H -1.655 2.471 0.219", "H 1.834 0.348 -3.076", "H -0.034 -0.037 -1.693", "H 0.996 0.716 0.646", "H 1.949 2.728 0.192", "H -1.069 -0.736 -0.314", "H 0.518 2.500 -0.410", "H 1.357 -0.874 0.595", "H -1.795 3.303 -1.092", "H 2.107 -1.297 -1.166", "H 1.757 0.935 -1.624", "H 1.703 -2.660 -0.541", "H -1.129 0.951 -1.119"], "the products' complex": ["F 3.156 0.265 -2.265", "Si 1.785 0.462 -1.414", "F 2.546 1.555 -0.373", "F 1.579 -0.567 -0.160", "C -0.320 -3.460 0.834", "F 0.988 -0.677 -2.420", "O 0.696 1.646 -1.846", "O -0.983 2.748 -0.003", "O -1.866 0.382 0.562", "O -0.033 -0.134 2.251", "O -1.612 -1.096 -1.541", "O 1.078 2.335 1.911", "H 0.560 -3.039 1.343", "H -0.516 -4.473 1.214", "H -1.193 -2.819 1.026", "H 0.323 2.688 1.397", "H 0.418 0.753 2.239", "H 0.066 1.378 -2.533", "H -1.546 3.465 -0.334", "H -0.359 2.513 -0.734", "H -1.148 0.108 1.261", "H -1.627 1.338 0.305", "H -1.748 -0.207 -0.269", "H 0.582 -0.713 1.770", "H -1.727 -2.026 -1.289", "H -0.703 -1.043 -1.905", "H 1.734 2.121 1.219", "H -0.129 -3.503 -0.248"], "saddle 4": ["F -0.249 -2.396 1.893", "Si -0.847 -2.675 0.370", "F -1.645 -1.259 0.372", "F -1.795 -3.899 0.855", "C 1.059 -3.243 -0.107", "F -1.181 -2.915 -1.238", "O 1.191 -0.642 -0.527", "O -1.764 1.837 1.449", "O 0.902 1.080 1.532", "O -0.375 0.500 -2.366", "O 1.477 3.300 0.081", "O -1.018 2.781 -0.996", "H 1.373 -3.431 -1.141", "H 0.551 -4.183 0.198", "H 1.897 -3.157 0.597", "H 1.431 0.954 2.334", "H 0.916 -1.970 -0.255", "H 0.597 -0.244 -1.227", "H -1.934 2.537 2.097", "H -0.848 1.527 1.639", "H 1.241 1.906 1.098", "H 1.104 -0.059 0.275", "H -1.178 -0.024 -2.512", "H -0.684 1.331 -1.927", "H 0.631 3.223 -0.419", "H 2.175 3.159 -0.576", "H -1.609 3.453 -1.370", "H -1.419 2.507 -0.130"], "intermediate 3": ["F 2.360 -1.644 3.161", "Si 0.983 -1.067 2.309", "F -0.435 -0.631 1.310", "F 0.254 -2.529 2.522", "C 0.654 0.299 3.532", "F -2.565 2.202 -1.171", "O -0.173 -0.658 -2.665", "O -0.628 1.808 0.172", "O 1.456 0.710 -1.206", "O 1.902 -0.864 0.910", "O -1.261 -2.052 -0.821", "O -2.027 0.911 -3.478", "H 0.413 -0.143 4.513", "H 1.567 0.900 3.671", "H -0.168 0.967 3.240", "H -0.699 0.968 0.679", "H -0.614 -1.262 -1.955", "H -2.273 1.448 -2.689", "H 2.839 -1.074 1.035", "H 0.150 1.642 -0.414", "H 0.517 -0.100 -2.161", "H 2.286 1.061 -1.564", "H 1.693 0.126 -0.432", "H -1.723 2.018 -0.577", "H -0.919 -2.959 -0.767", "H -0.966 -1.608 0.008", "H -0.899 -0.018 -3.019", "H -1.724 1.549 -4.143"]}, "run_times": ["search by a learned potential (OrbMol-v2) plus a model of solvation (28 atoms): 982 s on 32 vCPUs (AMD EPYC).", "convergence of saddles, with the descents to their ends, by B3LYP-D4 in C-PCM water, in PySCF, 9 runs (28 atoms): 442 to 2,484 s each on 8 vCPUs (AMD EPYC).", "relaxation of the lowest candidates by B3LYP-D4 in C-PCM water, in PySCF, 6 runs (28 atoms): 58 to 655 s each on 8 vCPUs (AMD EPYC, Intel Xeon).", "vibrations by B3LYP-D4 in C-PCM water, in PySCF, 10 runs (20 to 28 atoms): 299 to 1,304 s each on 16 vCPUs (AMD EPYC, Intel Xeon).", "def2-TZVPD single points in PySCF, in four functionals in SMD water, and in ωB97M-V also in C-PCM and a vacuum, 17 runs (2 to 28 atoms): 11 to 1,410 s each on 4 vCPUs (AMD EPYC, Intel Xeon).", "search by a learned potential (OrbMol-v2) plus a model of solvation, 4 runs (2 to 8 atoms): 11 to 22 s each on 4 vCPUs (AMD EPYC, Intel Xeon).", "relaxation of the lowest candidates by B3LYP-D4 in C-PCM water, in PySCF, 5 runs (2 to 20 atoms): 12 to 271 s each on 4 vCPUs (AMD EPYC, Intel Xeon).", "vibrations by B3LYP-D4 in C-PCM water, in PySCF, 4 runs (2 to 8 atoms): 7 to 71 s each on 4 vCPUs (AMD EPYC).", "search by a learned potential (OrbMol-v2) plus a model of solvation (20 atoms): 680 s on 16 vCPUs (Intel Xeon)."]}